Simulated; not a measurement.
{"formula": "Cs2NaNpCl6", "space_group": "I4/m", "property": "magnetic ground state among collinear orders", "method": {"name": "r²SCAN+rVV10", "program": "dft", "known_error": "On compounds of Ce, Yb and the actinides in our tests, it told rightly whether a magnet has a net moment or is an antiferromagnet in 29 of 41, and gave moments to 30 of 43 that have no magnetic order."}, "notes": ["The moments are spins alone, and a site's is that within a sphere whose radius is about 0.4 of its atom's shortest bond.", "The values with spin–orbit coupling rest on a further run, with no atom moved and the spins started along c. All the others leave it out. A small change in an actinide's spin doesn't show that the coupling matters little.", "A partly filled 5f shell has several states in r²SCAN, and a calculation can end in one that is up to 0.1 eV per atom above the lowest, with another gap and another ranking of the magnetic orders.", "The moments on neptunium are the spins alone, without the orbital moment, which opposes the spin and is usually as large or larger. The real moments on neptunium, and their order, may be quite different, or they may vanish.", "r²SCAN puts the filled 5f levels of neptunium too high and the empty ones too low, so the real gap may be much wider than r²SCAN's, as it was by 1.5 to 2 eV in our tests of three dioxides.", "With spin–orbit coupling a gap in r²SCAN+rVV10 is usually too narrow, so it needn't be nearer the real one than the gap without."], "caution": "Some of these results are doubtful; see the notes after them.", "structure": {"cell": {"a": 7.614, "c": 10.902}, "sites": [["Cs", "4d", 0, 0.5, 0.25], ["Na", "2a", 0, 0, 0], ["Np", "2b", 0, 0, 0.5], ["Cl", "4e", 0, 0, 0.2502], ["Cl", "8h", 0.2182, 0.2806, 0]], "relaxed_in": "r²SCAN+rVV10", "starting_structure": "a calculated one from the Open Quantum Materials Database"}, "values": {"magnetic_order": "ferromagnetic", "kind_of_order_is_decided_in_this_method": false, "net_moment_μB_per_formula_unit": 4.0, "magnetisation_T": 0.15, "site_moments_μB": {"Np": 3.67}, "with_spin_orbit": {"sizes_of_spin_moments_μB": {"Np": 3.54}, "net_spin_moment_μB_per_formula_unit": 3.88}, "without_it_on_the_same_k_points": {"sizes_of_spin_moments_μB": {"Np": 3.67}, "net_spin_moment_μB_per_formula_unit": 4.0}, "list_of_orders_from_another_structure_or_filling": [{"order": "spins opposed in half of the Np–Np pairs at 7.60 Å and half at 7.64 Å", "energy_meV_per_magnetic_atom": -696}, {"order": "spins opposed in all of the Np–Np pairs at 7.60 Å and half at 7.64 Å", "energy_meV_per_magnetic_atom": -696}, {"order": "parallel spins", "energy_meV_per_magnetic_atom": 0}, {"order": "spins opposed in none of the Np–Np pairs at 7.60 Å and all at 7.64 Å", "energy_meV_per_magnetic_atom": 0.1}]}, "ground_state": {"method": "r²SCAN+rVV10", "program": "dft", "energy_above_hull_meV_per_atom": 3}, "notes_on_the_results": {"notes": ["By their coarse meshes of k-points, the list's energies can be several meV off.", "The magnetic order is undecided, since the lowest states are too close to rank with confidence. One of them has opposed spins and no net moment, and the values are for another.", "This is the lowest state found from four collinear starts. The list's distances and energies, per Np, are from rougher runs with fewer k-points, on the structure to which parallel spins first relaxed. With the two compared states relaxed and with the full k-points, the best other state lies within 0.1 meV per Np of it.", "Parallel spins gain 710 meV per Np by a distortion that changes the crystal's symmetry, to which an opposed order led, and the comparison allows for that. Much of that gain may come from another filling of the f orbitals, and not from the atoms' moves.", "A distortion to a lower symmetry strains the crystal by up to 0.9% and shifts atoms by up to 0.06 Å, which is averaged out in the structure that is given.", "The list is from before parallel spins gained 710 meV per Np, so its differences hold much of that gain, and aren't couplings of the spins."]}}